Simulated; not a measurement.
{"formula": "Cu2MoS4", "space_group": "P-42m", "property": "point defect", "of": {"defect": "S vacancy"}, "method": {"name": "DD-RSH-CAM supercell at one k-point, with the atoms held where r²SCAN+rVV10 left them after a search in PBEsol, and corrected for its size", "program": "VASP 6.6.1, with our DFT code for the band gap and the permittivities, and pydefect 0.10.1 for the correction", "known_error": "Seven anion vacancies' levels were 0.2 eV from measured ones on average."}, "notes": ["Charges from +2 to −2 were calculated, in a supercell of 56 atoms whose images lie 10.7 Å apart. There, at one mean-value k-point, away from Γ, VASP relaxed ten defect structures with PBEsol, and then, with r²SCAN+rVV10, the best at each charge that the defect held. A relaxation stops, often at its first step in the second functional, once it is predicted to gain under 4 meV more in the first or 8 meV in the second, and that gain is counted. One that runs out of steps may have up to 50 meV left. The size correction (after Kumagai and Oba) uses a static permittivity of 5.0 to 7.7 by axis.", "The remaining notes are on the crystal's structure and ground state.", "r²SCAN+rVV10 puts Cu's and Ag's filled d levels too high, so such a compound's gap is typically 0.6 to 1.1 eV too narrow, and can close."], "caution": "Some of these results are doubtful; see the notes after them.", "structure": {"cell": {"a": 5.36, "c": 5.166}, "sites": [["Cu", "2e", 0.5, 0, 0], ["Mo", "1a", 0, 0, 0], ["S", "4n", 0.2404, 0.2404, 0.2494]], "relaxed_in": "r²SCAN+rVV10", "starting_structure": "a calculated one from the Alexandria database"}, "values": {"host_band_gap_eV": 2.27, "stable_charges": [1, 0], "transition_levels": [{"charges": "+1/0", "above_valence_band_eV": 0.54, "below_conduction_band_eV": 1.72}]}, "ground_state": {"method": "r²SCAN+rVV10", "program": "our DFT code", "energy_above_hull_meV_per_atom": 75, "magnetic_order": "none"}, "notes_on_the_results": {"notes": ["VASP then ran DD-RSH-CAM on three of the defect's structures and on the perfect cell, with the atoms held. Those are the states that were stable in r²SCAN or might become so, and the hybrid hasn't tested any other charge. The valence-band top is the perfect cell's highest level, moved by r²SCAN's step from its k-point to the true top, and the gap of 2.3 eV is DD-RSH-CAM's by our DFT code. DD-RSH-CAM's share of exact exchange falls from 100% at short range to 16% at long range, which is the inverse of the crystal's electronic permittivity, and is half way between at 0.4 Å. Where a band edge is made of d levels whose shell isn't full, DD-RSH-CAM's gap can be far too wide: by 1 to 3 eV in the monoxides from MnO to NiO (Liu et al., 2020, J. Phys.: Condens. Matter 32, 015502). In our tests it is 0.7 eV too wide in TiO₂, whose shell is empty, and in LiCoO₂, whose cobalt has no moment, it is 6.5 eV where HSE06 gives 4.2. In our tests DD-RSH-CAM gives Cu₂O its measured gap, but makes those of CuCl, CuBr and CuI 0.5 to 0.8 eV too wide.", "As the Fermi level rises through the gap, the defect's charge goes from +1 to 0. (+1/0) lies 0.54 eV above the valence-band top and 1.72 eV below the conduction-band bottom. No negative state was found to be stable in the gap (though the crossing (0/−1) lies only 0.16 eV inside the conduction band).", "Counting from the valence-band top, the study from r²SCAN+rVV10's energies, in HSE06's gap of 1.8 eV, has (+1/0) at 0.45 eV. That puts (+1/0) 1.37 eV below HSE06's conduction-band bottom.", "At a charge of +1, with one unpaired electron and 78% of the atoms' spin on one Mo, its nearest Mo (at first 2.23 Å away) moves about 0.05 Å outwards, and its 2 nearest Cu (at first 2.29 Å away) move about 0.4 Å outwards. At a charge of 0, its nearest Mo (at first 2.23 Å away) moves about 0.25 Å outwards, and its 2 nearest Cu (at first 2.29 Å away) move about 0.05 Å outwards.", "At a charge of −1, DD-RSH-CAM leaves a force of 1.2 eV/Å, net of any in the perfect cell, on an atom of a localised state that misses being stable by 0.16 eV, so that state might gain up to some tenths of an eV by relaxing.", "The remaining notes are on the crystal's structure and ground state.", "Another structure of this formula, one built by analogy with a form of Cu₂WS₄, in space group I-42m, lies 7 meV per atom below the crystal."]}, "run_times": {"this_property": ["Our DFT code, r²SCAN DFPT permittivity and Born charges with their ground state (7 atoms, 96 k-points, further k-points of its own for the field's response): 29 s on 4 vCPUs (AMD EPYC).", "Our DFT code, RPA@r²SCAN dielectric matrix at one q-point with its ground state (7 atoms, 4 k-points, 1,332 empty bands, 150 eV screening cutoff): 14 s on 16 vCPUs (AMD EPYC).", "Our DFT code, DD-RSH-CAM single point (7 atoms, 108 k-points): 52 s on 16 vCPUs (Intel Xeon).", "Our DFT code, DD-RSH-CAM's screened stand-in single point with band energies (7 atoms, 108 k-points, bands at 7 k-points): 2.5 min on 16 vCPUs (Intel Xeon).", "Our DFT code, r²SCAN single point, 2 runs (7 atoms): 6 s (54 k-points) and 12 s (250 k-points) on 4 vCPUs (AMD EPYC).", "Our DFT code, r²SCAN single point with band energies, 2 runs (7 atoms, 54 k-points): 8 s (bands at 62 k-points) and 10 s (bands at 24 k-points) on 4 vCPUs (AMD EPYC).", "Our DFT code, HSE06 single point with band energies (7 atoms, 108 k-points, bands at 7 k-points): 61 s on 16 vCPUs (AMD EPYC).", "Our DFT code, r²SCAN single point with band energies (7 atoms, 128 k-points, bands at 4 k-points): 7 s on 4 vCPUs (Intel Xeon).", "Our DFT code, r²SCAN DFPT Γ-point phonons, permittivity and Born charges with their ground state (7 atoms, 96 k-points, further k-points of its own for the field's response): 15 s on 16 vCPUs (AMD EPYC).", "pydefect, finite-size charge corrections, 13 runs: 2 to 4 s each on 4 vCPUs, summing to 33 s.", "Its runs, timed or not, include those on the perfect crystal, and the semilocal search for the defect's structures."]}}